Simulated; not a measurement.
{"formula": "CeRhAs", "space_group": "Pnma", "property": "Bader charges", "method": {"name": "r²SCAN, with Bader's analysis of the density", "program": "our DFT code", "known_error": "In our tests on over 100 crystals, our DFT code's and VASP's mean charges of an element differed by 0.01 e in the median, and by about 0.3 e at most, in perchlorates, where our DFT code's match a calculation with all the electrons."}, "notes": ["A Bader charge is not an oxidation state: in a salt it's usually smaller, and in an alloy it also counts how the atoms share the space.", "Our own script averages the atoms' charges, and gives any maximum of the density on a bond between two like atoms of a non-metal or metalloid to those atoms.", "The remaining notes are on the crystal's structure and ground state.", "r²SCAN leaves the 4f electron of trivalent Ce at the Fermi level, which can make an insulator a metal. A partly filled 4f shell has several states in r²SCAN, and a calculation can end in one that is up to 0.1 eV per atom above the lowest.", "In our tests on intermetallic compounds and pnictides of trivalent Ce, HSE06 closed so narrow a gap in about half, and widened it in most others. So the gap in r²SCAN can be too wide as well as too narrow, and the crystal may be a metal.", "r²SCAN can choose the wrong magnetic order, or give one to a crystal that really has none."], "values": {"mean_charges_e": {"Ce": 1.56, "Rh": -0.73, "As": -0.83}, "mean_basin_volumes_Å3": {"Ce": 19.4, "Rh": 20.2, "As": 21.2}}, "structure": {"cell": {"a": 7.688, "b": 4.431, "c": 7.137}, "sites": [["Ce", "4c", -0.0091, 0.25, 0.2314], ["Rh", "4c", 0.2551, 0.25, 0.557], ["As", "4c", 0.2792, 0.25, 0.9053]], "relaxed_in": "r²SCAN", "starting_structure": "a measured one from the Crystallography Open Database"}, "ground_state": {"method": "r²SCAN", "program": "our DFT code", "energy_above_hull_meV_per_atom": 0, "magnetic_order": "antiferromagnetic"}, "run_times": {"this_property": ["Our DFT code, r²SCAN single point with Bader charges (24 atoms, 192 k-points, spin-polarised): 4.0 min on 16 vCPUs (AMD EPYC)."]}}